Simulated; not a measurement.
{"formula": "Ba2PtBi2", "space_group": "C2/m", "property": "plasma frequency and Fermi velocity", "method": {"name": "r²SCAN+rVV10", "program": "The DFT code and BoltzTraP2 26.3.1", "known_error": "In our tests on 28 metals, its plasma frequencies missed the measured ones by 13% in the median and were mostly too high, most of all in the magnets Fe and FeSn, at 1.7 and 2.6 times the measured."}, "notes": ["BoltzTraP2 interpolated the bands from 1234 irreducible k-points. The sums over the Fermi surface are at 300 K, without spin–orbit coupling. The plasma frequency is Drude's, unscreened. All electrons are taken to have one mean free path λ, which isn't calculated. Correlations that make electrons heavier are left out."], "caution": "The crystal's structure or ground state is in some doubt; see the notes after the results.", "values": {"plasma_frequency_eV": 2.35, "rms_fermi_velocity_1e5_m_per_s": 4.37, "resistivity_times_mean_free_path_1e-16_ohm_m2": 41.4, "lowest_plasma_frequency_eV": 1.29, "highest_plasma_frequency_eV": 3.43, "resistivity_times_mean_free_path_along_best_axis_1e-16_ohm_m2": 20.4, "resistivity_times_mean_free_path_along_worst_axis_1e-16_ohm_m2": 113}, "structure": {"cell": {"a": 12.574, "b": 4.8, "c": 12.743, "beta": 118.82}, "sites": [["Ba", "4i", -0.0064, 0, 0.3461], ["Ba", "4i", 0.1696, 0, 0.114], ["Pt", "4i", 0.2986, 0, 0.6522], ["Bi", "4i", 0.3192, 0, 0.4376], ["Bi", "4i", 0.4724, 0, 0.1415]], "relaxed_in": "r²SCAN+rVV10", "starting_structure": "a calculated one from the Alexandria database"}, "ground_state": {"method": "r²SCAN+rVV10", "program": "dft", "energy_above_hull_meV_per_atom": 52, "magnetic_order": "none"}, "notes_on_the_results": {"notes": ["The plasma frequency is 3.43 eV along b, 1.77 at 7° from the normal to the bc plane and 1.29 at 7° from c, with a root mean square of 2.35. On their own k-mesh, these sums have 0.37 states per eV and atom at the Fermi level.", "The resistivity times λ is 20.4 × 10⁻¹⁶ Ω m² along b, 67.9 normal to the bc plane and 113 along c, with a harmonic mean of 41.4.", "The remaining notes are on the crystal's structure and ground state.", "Spin–orbit coupling takes the ground state's density of states at the Fermi level from 0.41 to 0.58 per eV per atom. So large a change may come from a sharp peak, and is then unreliable."]}, "run_times": {"this_property": ["r²SCAN+rVV10 single point with band energies, 7 runs (10 atoms, 128 k-points): from 12 s (bands at 69 k-points) to 48 s (bands at 1,234 k-points) on 16 vCPUs (AMD EPYC), summing to 3.1 min.", "BoltzTraP2, band interpolation and Boltzmann transport, 4 runs (10 atoms, 6 bands): from 3 s (69 irreducible k-points) to 7 s (1,234 irreducible k-points) on 4 vCPUs (AMD EPYC), summing to 16 s.", "Together these used 51 vCPU-minutes."]}}